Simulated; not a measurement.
{"formula": "KTl2RuCl6", "space_group": "Pmmn", "property": "Mössbauer parameters", "of": {"nucleus": "99Ru"}, "method": {"name": "r²SCAN+rVV10", "program": "dft", "known_error": "In our tests its isomer shifts missed 11 measured ones by 0.06 mm/s on average, of a range of 1.9."}, "notes": ["The parameters are for atoms at rest. Velocities are for the γ ray of 89.4 keV. The coupling is eQVzz, for the excited level's tabulated quadrupole moment Q of +231 mb (Stone, IAEA, INDC(NDS)-0833, 2021).", "The hyperfine field rests on the calculated magnetic order, leaves out its orbital and dipolar parts, which can be as large, and isn't given as a value. In our tests on two oxides, with parallel spins, it was 0.9 and 2.9 times the measured one.", "The isomer shift is against Ru metal, from the density at the nucleus by a straight line that is fitted to the measured shifts of 11 sites. Four of those are complex ions, which we calculated in salts of our own choice. We haven't compared this nucleus's calculated couplings with measured ones.", "Spin–orbit coupling is left out, which can move the gradients at and beside Tl. In our tests it moved some heavy elements' by next to nothing, and Bi's in Bi₂Se₃ by over half.", "The gradients are those of the magnetic state, whose order, uneven filling of the orbitals or slight distortion can give a site a gradient or an asymmetry that the structure's symmetry forbids.", "The gradient at Ru depends on how its open d shell is filled, which spin–orbit coupling, left out here, can change. In our tests on four salts of Fe with nearly degenerate d orbitals, the splittings were mostly 1.6 to 3 times too large.", "The remaining notes are on the crystal's structure and ground state.", "Without a U, the gap in r²SCAN+rVV10 of a compound with moments on an open d shell can be several times too narrow.", "The magnetic orders were compared without spin–orbit coupling, which is strong on Ru, and can change which is lowest.", "r²SCAN+rVV10 can choose the wrong magnetic order, or give one to a crystal that really has none."], "caution": "The crystal's structure or ground state is in some doubt; see the notes after the results.", "values": {"sites": {"Ru": {"isomer_shift_mm_per_s": -0.64, "quadrupole_coupling_mm_per_s": -1.42, "Vzz_1e21_V_per_m2": -18.4, "asymmetry": 0.14, "Vzz_axis": "along c", "contact_hyperfine_field_T": null}}}, "structure": {"origin_choice": 2, "cell": {"a": 6.938, "b": 10.356, "c": 8.203}, "sites": [["K", "2a", 0.25, 0.25, 0.1858], ["Tl", "4e", 0.25, 0.0435, 0.6832], ["Ru", "2b", 0.25, 0.75, 0.3041], ["Cl", "4e", 0.25, 0.523, 0.306], ["Cl", "4f", 0.5093, 0.25, 0.8981], ["Cl", "4f", 0.509, 0.25, 0.49]], "relaxed_in": "r²SCAN+rVV10", "starting_structure": "a calculated one from the Alexandria database"}, "ground_state": {"method": "r²SCAN+rVV10", "program": "dft", "energy_above_hull_meV_per_atom": 52, "magnetic_order": "antiferromagnetic"}, "notes_on_the_results": {"notes": ["At Ru the calculation gives a contact hyperfine field of size 19.2 T.", "By Löwdin's projections, Ru's d orbitals hold 6.78 electrons, and dxy + dx²−y² − (dxz + dyz)/2 − dz² is −0.57, with z along the axis of Vzz. These counts move charge from anions to cations, so they compare only between sites with like neighbours, and to about 0.03 electron. A positive imbalance makes Vzz more positive, but uneven p orbitals, which aren't counted, often outweigh it.", "The remaining notes are on the crystal's structure and ground state.", "The ground state's band edges weren't searched for again with spin–orbit coupling, so its gap with that may be too wide."]}, "run_times": {"this_property": ["r²SCAN+rVV10 single point with electric field gradients (40 atoms, 36 k-points, spin-polarised): 2.1 min on 16 vCPUs (Intel Xeon).", "r²SCAN+rVV10 single point (40 atoms, 36 k-points, spin-polarised): 3.0 min on 16 vCPUs (Intel Xeon).", "Together these used 81 vCPU-minutes."]}}